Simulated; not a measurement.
{"formula": "AlAs", "space_group": "P6_3/mmc", "property": "Seebeck coefficient against doping and temperature", "of": {"carriers": "electrons"}, "method": {"name": "Boltzmann equation at a constant relaxation time, on HSE06's bands with spin–orbit coupling, as our own script fitted them to its levels and r²SCAN's", "program": "The DFT code and BoltzTraP2 26.3.1", "known_error": "In our tests on five undoped semimetals at 300 K, it had the wrong sign in two, and missed the measured coefficients by 8 to 79 μV/K, while it gave another, Fe₂VAl, a false gap of about 1 eV. In later tests with the DFT code on ScAs and WSi₂, whose bands overlap by over 1 eV, it had the right signs, and missed their small coefficients by up to 7 μV/K. Our only test on a doped crystal whose bands overlap by over 0.1 eV in r²SCAN was Cu₃SbSe₄, which is really a semiconductor, and there it missed measured coefficients by up to 370 μV/K."}, "notes": ["Each mass is that of one parabolic band with as many electrons and the same conductivity or Seebeck coefficient. Those are of the electrons alone, and count the undoped crystal's own among them.", "The values without an axis are for grains of all orientations side by side.", "While one sign of carrier conducts, the coefficient depends on how the relaxation time changes with energy, and not on its length. The second set of values has scattering in proportion to the density of states, which in doped crystals missed measurements by more, nearly always falling short, and sometimes had the wrong sign. Among undoped semimetals it had the measured sign in CoSi, NbP, NbAs, TaAs and ScAs, but on r²SCAN's bands not in Fe₂VAl.", "Doping only moves the Fermi level in the static crystal's bands, which is crude at 10²¹ per cm³. Phonon drag and polarons are left out, and whether the crystal can be so doped or so heated isn't calculated.", "The remaining notes are on the crystal's structure and ground state.", "A real form can lie above another if it is made at high pressure or temperature. DFT can also misrank two forms, as r²SCAN puts rutile above anatase, and hcp Co above bcc."], "caution": "Some of these results are doubtful; see the notes after them.", "values": {"seebeck_coefficient_microvolt_per_K": null}, "structure": {"cell": {"a": 3.761, "c": 5.902}, "sites": [["Al", "2a", 0, 0, 0], ["As", "2c", "1/3", "2/3", 0.25]], "relaxed_in": "r²SCAN", "starting_structure": "a calculated one from the Materials Project"}, "ground_state": {"method": "r²SCAN", "program": "dft", "energy_above_hull_meV_per_atom": 318, "magnetic_order": "none"}, "notes_on_the_results": {"notes": ["The interpolation misses further points by about 16 meV and puts a band edge 88 meV beyond every calculated level, which is more than our check allows. So the figures are only a guide, and aren't counted as this crystal's values.", "The bands are r²SCAN's, corrected by a fit to HSE06's own levels at 68 k-points. Near the edges the fit misses a point that is left out of it by about 5 meV, on average.", "The bands have an overlap of 2.51 eV, against an overlap of 2.22 eV in r²SCAN with spin–orbit coupling. A narrow gap or an overlap can change much with the method, and these results with it.", "Within 0.3 eV of their bottom, the conduction bands have minima at K (2 valleys). Valleys with a barrier of under 15 meV between them count as one.", "BoltzTraP2 interpolated the bands from 692 k-points that symmetry leaves distinct, and misses further points in and around the overlap by about 16 meV.", "If the real crystal has a gap, even HSE06 may leave it too narrow or closed, since the structure was relaxed without one, which can move the bonds that set it.", "The undoped crystal's own electrons and holes change the coefficient by 10 μV/K or more up to 10²⁰ per cm³ at 300 K, up to 10²¹ at 600 K and up to 10²¹ at 900 K, and the second set's often at heavier doping and lower temperature too. Those values, of which some even have their sign reversed, hang on the overlap, and on giving electrons and holes the same relaxation time.", "The undoped values hang on the overlap, and the coefficient above all on the assumption that electrons and holes have the same relaxation time. At 900 K the two sets disagree even in its sign, so the bands alone don't settle it.", "The highest power factor is sought among the dopings of 10¹⁷ to 10²¹ per cm³ that give the coefficient the carriers' own sign, and leave the Fermi level within 0.5 eV of the overlap. At 900 K it is still rising at one of those limits. At 300, 600 and 900 K its coefficient is under 100 μV/K in size, so the carriers' own conduction of heat would leave a poor thermoelectric.", "The remaining notes are on the crystal's structure and ground state.", "The crystal lies 318 meV per atom above another structure of this formula, a measured one (COD 1540257) in space group F-43m."]}, "run_times": {"this_property": ["r²SCAN+SOC single point with band energies, 5 runs (4 atoms, 847 k-points): from 10 s (bands at 19 k-points) to 17 s (bands at 56 k-points) on 4 vCPUs (AMD EPYC), summing to 65 s.", "r²SCAN+SOC single point with band energies, 3 runs (4 atoms, 847 k-points): from 7 s (bands at 149 k-points) to 15 s (bands at 287 k-points) on 16 vCPUs (AMD EPYC), summing to 34 s.", "Gaussian-process model of a hybrid's correction to the bands, 3 runs: 2 s each on 4 vCPUs (AMD EPYC), summing to 6 s.", "HSE06+SOC single point with band energies, 2 runs (4 atoms, 144 k-points, light settings): 42 s (bands at 20 k-points) and 46 s (bands at 27 k-points) on 16 vCPUs (AMD EPYC).", "BoltzTraP2, band interpolation and Boltzmann transport (4 atoms, 7 bands, 692 irreducible k-points): 89 s on 4 vCPUs (AMD EPYC).", "BoltzTraP2, band interpolation and search for valleys (4 atoms, 7 bands, 692 irreducible k-points): 70 s on 4 vCPUs (AMD EPYC).", "Together these used 48 vCPU-minutes."]}}